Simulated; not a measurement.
{"material": "amorphous SiO₂/largely crystalline HfO₂ with an oxide layer of 75% Ti and 25% In", "family": "dipole layers between amorphous silica and largely crystalline hafnia", "design": {"dopant": "In", "codopant": "Ti", "share": 75}, "added_cations_1e14_per_cm2": {"In": 1.81, "Ti": 5.44}, "method": "Learned potentials made this structure. NEP89 quenched the two films, and PET-MAD relaxed them, and then, with every mass set to 25 u, melted the middle of the stack at 5000 K, held it at 3200 K for 4.5 ps, cooled it to 1400 K in 9 ps and then to 100 K, and relaxed it. r²SCAN at 500 eV (PAW, Γ point, dipole correction) then relaxed it for up to 12 steps, towards 0.12 eV/Å. Atoms tagged 0 stayed where the potentials put them, and those tagged 2 moved as one body. The undoped stacks' and crystalline oxides' values were calculated beforehand in the DFT code, with the same PAW files. A threshold shift is the vacuum step of a blank, which is the same stack with a layer of HfO₂, less this stack's.", "check_against_measurements": "This method missed its check: for six elements, differences between mean shifts were 0.32 V off, where 0.25 was allowed and predicting no change gives 0.44. That supports a large change's direction, and not its size. The other quantities are unchecked. No measured shift was compared for In. Measured with Ti alone, in other stacks: about +0.25 V for 1 nm of its oxide (Maeng et al., Applied Physics Letters 96, 082905, 2010).", "limits": "There is no silicon channel, gate metal or fixed charge, and the layer was put at the interface by hand. The potentials have no explicit long-range electrostatics. PET-MAD's energies favour large dipoles more than r²SCAN's do, so it probably exaggerates differences between layers. The slab's free faces can set its gap. The melt's height is fixed by an assumed volume for each oxide, which the added thickness mostly repeats.", "note": "This is one small glass. Its step scatters from glass to glass by 0.6 to 1.2 V, depending on the layer, so only the mean of many is a prediction. A state's shares are as the DFT code divides it among the atoms, and another division would give other shares.", "zero_of_the_shifts": "The blank only adds HfO₂ to HfO₂, which should shift nothing, yet its vacuum step lies 0.26 ± 0.05 V from that of the stack with no layer, for an unknown cause. So the zero of these shifts is unsure by about that much, and those from the blank were mostly more negative than the measured ones. This layer's mean shift is negative from the blank and positive from the stack with no layer, so the calculation doesn't show which way it moves a threshold.", "threshold_shift_of_all_cells_V": {"mean": -0.133, "standard_error": 0.06, "cells": 127, "mean_from_the_stack_with_no_layer": 0.128}, "r2SCAN": {"vacuum_step_hafnia_less_silica_eV": -0.147, "slab_gap_eV": 2.587, "highest_filled_state_shares": {"Si": 0.0, "O": 0.95, "Hf": 0.05, "In": 0.0, "Ti": 0.0}, "lowest_empty_state_shares": {"Si": 0.08, "O": 0.48, "Hf": 0.0, "In": 0.39, "Ti": 0.06}, "threshold_shift_V": -1.225, "largest_force_left_eV_per_angstrom": 0.117, "dopants": {"In": {"effective_coordination_number": 4.1, "oxygen_bond_angstrom": 2.11, "share_of_its_oxygens_on_Si": 1.0, "share_of_its_oxygens_on_Hf": 0.0}, "Ti": {"effective_coordination_number": 4.21, "oxygen_bond_angstrom": 1.861, "share_of_its_oxygens_on_Si": 0.21, "share_of_its_oxygens_on_Hf": 0.71}}, "Si_O_Si_bridges": 41, "oxygens_on_one_Si": 14, "O_O_bonds": 0}, "structure_from_the_learned_potentials": {"cell_angstrom": [10.5, 10.5, 29.0], "elements": "Si Si Si O Si O Si O O O O Si Si Si Si O O Si O Si Si O O Si O Si O O Si O O Si O Si O Si Si O Si Si Si O O O O O O O O Si O O O O Si O O O O O O O O O O O O O O O O O O Hf Hf O O O O O O O O O Hf O O O O O O O O Hf O O O Hf O Hf O O Hf O Hf Hf Hf O O O Hf O O Hf Hf O O Hf O O Hf Hf O O O Hf Hf O O Hf Hf O Hf O O O O Hf Hf O O Hf O O O O O O O In Ti In O O O O O O O Ti Ti Ti O Ti O O Ti", "tags": "10111100011101110101110110100110100001000111000001010100100100000101011121111211211122212221211122121122112222222211222211212111121121211212122111111111111111111111111", "positions_angstrom": [[9.1, 5.159, 14.521], [4.583, 10.281, 6.196], [4.38, 6.354, 10.489], [7.201, 9.902, 11.18], [5.583, 7.21, 13.013], [3.412, 8.476, 15.619], [7.96, 3.932, 8.582], [3.571, 0.845, 5.438], [2.392, 4.998, 7.7], [5.87, 3.266, 11.265], [5.715, 6.857, 9.73], [6.223, 2.172, 12.417], [2.43, 1.911, 5.955], [2.094, 1.674, 11.032], [4.547, 3.312, 10.391], [6.888, 6.57, 12.29], [4.439, 0.126, 7.799], [1.591, 4.7, 14.17], [9.932, 1.533, 7.455], [8.472, 6.731, 12.04], [5.644, 9.83, 11.722], [5.278, 6.735, 14.513], [4.771, 2.489, 8.977], [8.419, 0.501, 11.36], [4.166, 4.824, 10.061], [3.667, 1.329, 8.601], [3.005, 6.98, 9.824], [2.744, 3.464, 5.527], [8.448, 7.494, 6.753], [4.305, 6.947, 17.781], [2.037, 0.372, 12.039], [3.612, 7.319, 6.484], [1.296, 4.618, 12.583], [7.721, 10.218, 6.015], [0.664, 5.128, 5.835], [2.115, 6.365, 8.532], [6.062, 6.389, 8.222], [5.303, 0.842, 12.193], [2.249, 4.91, 6.076], [8.604, 1.15, 8.308], [9.87, 1.815, 5.851], [2.698, 0.728, 9.766], [0.56, 8.654, 10.056], [9.72, 0.185, 12.26], [9.361, 3.34, 5.514], [0.924, 1.578, 5.386], [7.606, 2.42, 8.124], [9.434, 7.773, 8.031], [8.337, 8.736, 5.713], [10.134, 7.455, 9.471], [4.711, 6.505, 7.362], [9.022, 6.808, 10.501], [7.852, 10.403, 7.628], [4.356, 6.681, 12.051], [9.651, 4.77, 6.257], [9.295, 4.494, 7.83], [0.654, 6.188, 9.19], [6.132, 10.405, 5.67], [3.072, 6.178, 5.427], [9.075, 5.332, 12.785], [4.128, 8.732, 5.897], [7.008, 7.414, 7.447], [8.808, 6.131, 5.923], [6.715, 4.896, 8.212], [2.352, 7.602, 7.493], [0.118, 4.766, 14.894], [8.712, 0.802, 5.272], [2.464, 3.494, 14.85], [2.51, 1.845, 7.582], [8.915, 0.832, 9.849], [3.313, 2.699, 11.241], [7.775, 1.785, 12.141], [8.608, 1.679, 23.655], [2.756, 3.284, 19.657], [5.661, 5.193, 18.411], [6.828, 6.824, 18.088], [4.33, 3.448, 18.441], [8.578, 3.43, 21.701], [2.472, 5.997, 14.774], [7.264, 1.485, 19.228], [0.923, 8.665, 23.728], [9.054, 8.003, 12.762], [1.986, 3.912, 17.699], [7.227, 8.844, 19.58], [4.732, 5.167, 22.185], [8.612, 8.671, 23.664], [8.575, 10.418, 21.709], [0.506, 8.451, 16.212], [5.852, 3.421, 21.888], [3.362, 1.672, 23.667], [8.581, 6.929, 21.699], [1.979, 9.942, 17.654], [0.608, 6.924, 21.899], [8.471, 3.396, 19.434], [9.77, 3.88, 18.032], [9.727, 5.196, 20.099], [3.364, 8.662, 23.655], [7.322, 6.92, 23.281], [1.919, 8.665, 19.815], [9.988, 5.175, 22.186], [4.583, 2.159, 16.366], [8.492, 3.974, 10.134], [7.316, 3.425, 23.281], [3.329, 6.901, 21.707], [3.025, 6.889, 19.582], [3.086, 10.386, 19.535], [9.988, 8.67, 22.198], [3.322, 10.424, 21.71], [3.323, 3.412, 21.701], [3.362, 5.158, 23.661], [9.989, 1.673, 22.193], [0.921, 1.673, 23.723], [0.919, 5.173, 23.719], [7.32, 10.422, 23.289], [5.711, 8.56, 18.276], [9.348, 10.105, 17.806], [0.6, 3.423, 21.902], [2.073, 10.419, 23.298], [6.173, 8.668, 23.713], [0.601, 10.42, 21.915], [6.386, 3.237, 15.672], [9.714, 8.244, 14.604], [6.167, 5.172, 23.71], [8.96, 10.02, 14.886], [8.609, 5.179, 23.652], [0.471, 8.492, 18.333], [5.504, 1.751, 18.272], [8.774, 6.609, 15.116], [1.803, 5.106, 19.927], [2.072, 6.915, 23.292], [8.269, 6.885, 19.58], [7.228, 5.06, 19.791], [4.731, 1.672, 22.191], [9.754, 8.696, 20.038], [6.169, 1.678, 23.714], [9.627, 1.709, 20.097], [4.461, 8.54, 19.989], [4.74, 8.666, 22.188], [8.581, 10.495, 19.656], [5.847, 10.422, 21.904], [7.16, 1.501, 16.353], [2.072, 3.419, 23.29], [5.854, 6.917, 21.89], [4.484, 5.414, 20.037], [4.76, 4.8, 16.272], [1.951, 1.516, 19.544], [6.819, 9.287, 16.735], [4.492, 9.301, 10.71], [4.672, 10.39, 18.142], [2.473, 9.141, 10.55], [3.872, 6.722, 15.679], [10.189, 4.079, 11.298], [8.018, 4.117, 15.012], [4.486, 1.58, 20.069], [0.985, 8.856, 13.688], [1.619, 6.782, 18.083], [5.902, 2.788, 13.834], [6.778, 3.574, 17.785], [1.399, 0.58, 14.938], [8.09, 10.447, 16.416], [3.335, 3.514, 16.475], [1.944, 9.562, 15.884], [9.692, 6.812, 18.182], [0.413, 5.23, 18.55], [0.705, 2.372, 10.81], [5.659, 8.819, 12.995], [0.706, 0.058, 13.336]]}, "structure_after_r2SCAN": {"cell_angstrom": [10.5, 10.5, 29.0], "elements": "Si Si Si O Si O Si O O O O Si Si Si Si O O Si O Si Si O O Si O Si O O Si O O Si O Si O Si Si O Si Si Si O O O O O O O O Si O O O O Si O O O O O O O O O O O O O O O O O O Hf Hf O O O O O O O O O Hf O O O O O O O O Hf O O O Hf O Hf O O Hf O Hf Hf Hf O O O Hf O O Hf Hf O O Hf O O Hf Hf O O O Hf Hf O O Hf Hf O Hf O O O O Hf Hf O O Hf O O O O O O O In Ti In O O O O O O O Ti Ti Ti O Ti O O Ti", "tags": "10111100011101110101110110100110100001000111000001010100100100000101011121111211211122212221211122121122112222222211222211212111121121211212122111111111111111111111111", "positions_angstrom": [[8.863, 5.038, 14.394], [4.583, 10.281, 6.196], [4.368, 6.354, 10.478], [7.162, 9.826, 11.153], [5.465, 7.253, 13.038], [3.078, 8.448, 15.651], [7.96, 3.932, 8.582], [3.571, 0.845, 5.438], [2.392, 4.998, 7.7], [5.836, 3.307, 11.268], [5.716, 6.842, 9.733], [6.14, 2.133, 12.358], [2.43, 1.911, 5.955], [2.105, 1.628, 11.061], [4.524, 3.326, 10.379], [6.816, 6.674, 12.335], [4.439, 0.126, 7.799], [1.382, 4.696, 14.048], [9.932, 1.533, 7.455], [8.386, 6.645, 11.952], [5.582, 9.795, 11.632], [5.067, 6.792, 14.519], [4.771, 2.489, 8.977], [8.354, 0.447, 11.354], [4.148, 4.832, 10.019], [3.667, 1.329, 8.601], [2.995, 6.976, 9.809], [2.744, 3.464, 5.527], [8.448, 7.494, 6.753], [3.784, 6.821, 17.683], [2.101, 0.291, 12.036], [3.612, 7.319, 6.484], [1.177, 4.779, 12.444], [7.721, 10.218, 6.015], [0.664, 5.128, 5.835], [2.115, 6.365, 8.532], [6.062, 6.389, 8.222], [5.227, 0.836, 11.964], [2.249, 4.91, 6.076], [8.604, 1.15, 8.308], [9.87, 1.815, 5.851], [2.685, 0.726, 9.756], [0.512, 8.609, 10.074], [9.617, 0.1, 12.299], [9.361, 3.34, 5.514], [0.924, 1.578, 5.386], [7.606, 2.42, 8.124], [9.434, 7.773, 8.031], [8.337, 8.736, 5.713], [10.094, 7.409, 9.474], [4.711, 6.505, 7.362], [8.915, 6.701, 10.39], [7.852, 10.403, 7.628], [4.295, 6.674, 12.034], [9.651, 4.77, 6.257], [9.295, 4.494, 7.83], [0.648, 6.173, 9.175], [6.132, 10.405, 5.67], [3.072, 6.178, 5.427], [8.843, 5.186, 12.666], [4.128, 8.732, 5.897], [7.008, 7.414, 7.447], [8.808, 6.131, 5.923], [6.715, 4.896, 8.212], [2.352, 7.602, 7.493], [-0.121, 4.582, 14.703], [8.712, 0.802, 5.272], [2.256, 3.459, 14.63], [2.51, 1.845, 7.582], [8.887, 0.807, 9.854], [3.267, 2.724, 11.207], [7.693, 1.73, 12.118], [8.002, 1.587, 23.564], [2.278, 3.21, 19.515], [5.165, 5.089, 18.351], [6.288, 6.76, 18.016], [3.905, 3.348, 18.321], [7.972, 3.338, 21.609], [2.181, 5.99, 14.731], [6.712, 1.368, 19.146], [0.317, 8.573, 23.637], [9.193, 7.847, 12.575], [1.635, 3.799, 17.504], [6.654, 8.78, 19.502], [4.126, 5.075, 22.094], [8.006, 8.579, 23.573], [7.969, 10.326, 21.617], [0.115, 8.409, 16.138], [5.246, 3.328, 21.797], [2.756, 1.58, 23.576], [7.975, 6.837, 21.608], [1.463, 9.894, 17.603], [0.002, 6.832, 21.808], [7.946, 3.308, 19.337], [9.302, 3.772, 17.953], [9.149, 5.124, 19.997], [2.758, 8.57, 23.564], [6.716, 6.828, 23.19], [1.349, 8.586, 19.735], [9.382, 5.083, 22.095], [4.254, 2.085, 16.24], [8.476, 3.918, 10.117], [6.71, 3.333, 23.19], [2.723, 6.809, 21.616], [2.461, 6.798, 19.498], [2.512, 10.331, 19.464], [9.382, 8.578, 22.106], [2.716, 10.332, 21.619], [2.717, 3.32, 21.61], [2.756, 5.066, 23.57], [9.383, 1.581, 22.102], [0.315, 1.581, 23.632], [0.313, 5.081, 23.628], [6.714, 10.33, 23.198], [5.142, 8.481, 18.214], [8.804, 9.953, 17.705], [-0.006, 3.331, 21.811], [1.467, 10.326, 23.207], [5.567, 8.576, 23.621], [-0.005, 10.328, 21.824], [6.108, 3.18, 15.63], [9.453, 8.206, 14.487], [5.561, 5.079, 23.619], [8.305, 9.73, 14.763], [8.003, 5.087, 23.56], [-0.065, 8.42, 18.25], [4.99, 1.622, 18.175], [8.597, 6.52, 14.946], [1.236, 4.984, 19.794], [1.466, 6.823, 23.2], [7.716, 6.826, 19.492], [6.679, 4.986, 19.724], [4.125, 1.58, 22.099], [9.18, 8.595, 19.947], [5.563, 1.586, 23.623], [9.059, 1.617, 19.995], [3.882, 8.432, 19.895], [4.134, 8.574, 22.097], [8.033, 10.398, 19.568], [5.241, 10.33, 21.813], [6.839, 1.434, 16.264], [1.466, 3.327, 23.198], [5.248, 6.825, 21.799], [3.893, 5.289, 19.928], [4.445, 4.742, 16.166], [1.409, 1.477, 19.432], [6.179, 9.271, 16.684], [4.457, 9.219, 10.613], [4.1, 10.309, 18.081], [2.432, 9.113, 10.531], [3.591, 6.698, 15.64], [10.156, 4.048, 11.246], [7.752, 4.053, 14.937], [3.915, 1.518, 19.965], [0.856, 8.878, 13.75], [1.069, 6.71, 18.007], [5.714, 2.645, 13.782], [6.372, 3.49, 17.729], [1.134, 0.604, 14.92], [7.559, 10.284, 16.311], [3.0, 3.45, 16.331], [1.577, 9.508, 15.845], [9.139, 6.742, 18.084], [-0.158, 5.174, 18.478], [0.668, 2.264, 10.987], [5.512, 8.866, 12.965], [0.678, 0.053, 13.269]]}, "run_times": ["melt and quench of 2 cells with the learned potential PET-MAD, 64 runs (167 atoms): 2,274 to 6,223 s each on 4 vCPUs (AMD EPYC, Intel Xeon).", "r²SCAN relaxation, 128 runs (167 atoms): 106 to 886 s each on 16 vCPUs (AMD EPYC, Intel Xeon).", "HSE06 single point, 4 runs (167 atoms): 436 to 831 s each on 16 vCPUs (AMD EPYC, Intel Xeon)."]}